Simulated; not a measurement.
{"formula": "Y4Au3Sn", "space_group": "Pmm2", "property": "Mössbauer parameters", "of": {"nucleus": "197Au"}, "method": {"name": "r²SCAN", "program": "dft", "known_error": "Those of linear gold(I) were 11 to 38% too small, and those of square-planar gold(III) up to 1.9 mm/s off, most of all where the measured one is near zero."}, "notes": ["Spin–orbit coupling is left out, which can move the gradients at and beside Au and Sn. In our tests it moved some heavy elements' by next to nothing, and Bi's in Bi₂Se₃ by over half.", "The line was fitted to shifts from −1.47 to +2.45 mm/s, so one outside that range may be further off."], "structure": {"cell": {"a": 3.912, "b": 4.56, "c": 11.149}, "sites": [["Y", "1a", 0, 0, 0], ["Y", "1b", 0, 0.5, 0.296], ["Y", "1c", 0.5, 0, 0.5098], ["Y", "1d", 0.5, 0.5, 0.7764], ["Au", "1a", 0, 0, 0.7332], ["Au", "1b", 0, 0.5, 0.5614], ["Au", "1c", 0.5, 0, 0.2391], ["Sn", "1d", 0.5, 0.5, 0.0653]], "relaxed_in": "r²SCAN", "starting_structure": "a calculated one from the Alexandria database"}, "values": {"sites": {"Au1": {"isomer_shift_mm_per_s": null, "quadrupole_splitting_mm_per_s": 2.0, "Vzz_1e21_V_per_m2": 18.9, "asymmetry": 0.03, "Vzz_axis": "along a"}, "Au2": {"isomer_shift_mm_per_s": null, "quadrupole_splitting_mm_per_s": 1.64, "Vzz_1e21_V_per_m2": 14.9, "asymmetry": 0.5, "Vzz_axis": "along a"}, "Au3": {"isomer_shift_mm_per_s": null, "quadrupole_splitting_mm_per_s": 2.08, "Vzz_1e21_V_per_m2": 19.3, "asymmetry": 0.29, "Vzz_axis": "along a"}}}, "ground_state": {"method": "r²SCAN", "program": "dft", "energy_above_hull_meV_per_atom": 33, "magnetic_order": "none"}, "notes_on_the_results": {"notes": ["The parameters are for atoms at rest. Velocities are for the γ ray of 77.3 keV. The splitting has the sign of eQVzz, for the ground level's tabulated quadrupole moment Q of +547 mb (Stone, IAEA, INDC(NDS)-0833, 2021). A site's number counts its element's sites in the structure's order.", "At Au1 the isomer shift comes out as +6.33 mm/s.", "At Au2 the isomer shift comes out as +6.41 mm/s.", "At Au3 the isomer shift comes out as +6.18 mm/s.", "By Löwdin's projections in the DFT code, Au1's d orbitals hold 9.57 electrons, and dxy + dx²−y² − (dxz + dyz)/2 − dz² is −0.02, with z along the axis of Vzz; Au2's d orbitals hold 9.56 electrons, and dxy + dx²−y² − (dxz + dyz)/2 − dz² is −0.02, with z along the axis of Vzz; Au3's d orbitals hold 9.58 electrons, and dxy + dx²−y² − (dxz + dyz)/2 − dz² is −0.03, with z along the axis of Vzz. These counts move charge from anions to cations, so they compare only between sites with like neighbours, and to about 0.03 electron. A positive imbalance makes Vzz more positive, but uneven p orbitals, which aren't counted, often outweigh it.", "The isomer shift is against a source in Pt, from the density at the nucleus by a straight line that is fitted to the measured shifts of 12 sites. It misses those by nearly a fifth of their range, so the shift isn't given as a value."]}, "run_times": {"this_property": ["r²SCAN single point with electric field gradients (8 atoms, 1,950 k-points): 6.0 min on 4 vCPUs (Intel Xeon).", "r²SCAN single point with electric field gradients on a coarser k-mesh as a check (8 atoms, 960 k-points): 2.7 min on 4 vCPUs (Intel Xeon).", "r²SCAN single point (8 atoms, 432 k-points): 55 s on 4 vCPUs (AMD EPYC).", "Together these used 39 vCPU-minutes."]}}